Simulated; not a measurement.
{"formula": "SrAuScTe3", "space_group": "P2_1/m", "property": "band gap under pressure", "method": {"name": "r²SCAN+rVV10, from cells of slightly less and more volume with the shape and atoms relaxed, at 0 K", "program": "dft", "known_error": "In our tests of r²SCAN on nine mostly stiff crystals without moments, the gap's dE/d ln V was on average 1.0 eV from the measured one and its dE/dP 7 meV per GPa, though a soft crystal's error per GPa can be many times that."}, "notes": ["The slopes leave out spin–orbit coupling, which can change them.", "The remaining notes are on the crystal's structure and ground state.", "Without spin–orbit coupling, a narrow gap in r²SCAN+rVV10 of a compound of Sb, Te, Hg or Tl can be too wide as well as too narrow.", "With spin–orbit coupling a gap in r²SCAN+rVV10 is usually too narrow, so it needn't be nearer the real one than the gap without."], "structure": {"cell": {"a": 8.304, "b": 4.259, "c": 10.095, "beta": 104.6}, "sites": [["Sr", "2e", 0.2146, 0.25, 0.2783], ["Au", "2e", 0.0831, 0.25, 0.591], ["Sc", "2e", 0.6816, 0.25, 0.1667], ["Te", "2e", 0.0863, 0.25, 0.8639], ["Te", "2e", 0.5697, 0.25, 0.8614], ["Te", "2e", 0.7131, 0.25, 0.4595]], "relaxed_in": "r²SCAN+rVV10", "starting_structure": "a calculated one from the Alexandria database"}, "values": {"gap_slope_with_pressure_meV_per_GPa": -39.4, "gap_slope_with_log_volume_eV": 1.63, "least_direct_gap_slope_with_log_volume_eV": 1.48, "hydrostatic_bulk_modulus_GPa": 41.4}, "ground_state": {"method": "r²SCAN+rVV10", "program": "dft", "energy_above_hull_meV_per_atom": 26, "band_gap_eV": 0.31, "band_gap_with_spin_orbit_eV": 0.21, "magnetic_order": "none"}, "notes_on_the_results": {"notes": ["With 1% less and more volume (steps of 0.01 in ln V), and the shape and atoms relaxed, the pressure changes by +0.43 and −0.40 GPa, which is a bulk modulus of 41.4 GPa. Each 1% of volume changes a by 0.59%, b by 0.25% and c by 0.14%, and the angles too.", "The r²SCAN+rVV10 gap changes by −17 meV when squeezed and by +16 meV when stretched, so dE/d ln V is 1.63 eV and dE/dP is −39.4 meV per GPa.", "The least direct gap changes by −16 meV when squeezed and by +14 meV when stretched, so its dE/d ln V is 1.48 eV and its dE/dP is −35.6 meV per GPa."]}, "run_times": {"this_property": ["r²SCAN+rVV10 relaxation in a fixed cell, 7 runs (12 atoms, 120 k-points): from 15 s (1 step) to 38 s (6 steps) on 16 vCPUs (AMD EPYC), summing to 2.7 min.", "r²SCAN+rVV10 single point with band energies, 3 runs (12 atoms, 60 k-points, bands at 59 k-points): 11 to 14 s each on 16 vCPUs (AMD EPYC), summing to 37 s.", "Together these used 53 vCPU-minutes."]}}